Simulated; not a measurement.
{"formula": "K2Se5", "space_group": "P2_12_12_1", "property": "Bader charges", "method": {"name": "r²SCAN+rVV10, with Bader's analysis of the density", "program": "our DFT code", "known_error": "In our tests on over 100 crystals, our DFT code's and VASP's mean charges of an element differed by 0.01 e in the median, and by about 0.3 e at most, in perchlorates, where our DFT code's match a calculation with all the electrons."}, "notes": ["Sites are numbered by element in the order of the structure's list, and are given only where an element's atoms differ by 0.05 e or more.", "A Bader charge is not an oxidation state: in a salt it's usually smaller, and in an alloy it also counts how the atoms share the space.", "Our own script averages the atoms' charges, and gives any maximum of the density on a bond between two like atoms of a non-metal or metalloid to those atoms."], "caution": "The crystal's structure or ground state is in some doubt; see the notes after the results.", "values": {"mean_charges_e": {"K": 0.82, "Se": -0.33}, "charges_of_unlike_sites_e": {"Se1": -0.06, "Se2": -0.56, "Se3": -0.17, "Se4": -0.62, "Se5": -0.22}, "mean_basin_volumes_Å3": {"K": 21.6, "Se": 32.0}}, "structure": {"cell": {"a": 6.629, "b": 6.959, "c": 17.602}, "sites": [["K", "4a", 0.0936, 0.2427, 0.16], ["K", "4a", 0.1161, 0.414, 0.5071], ["Se", "4a", 0.0341, 0.6218, 0.7929], ["Se", "4a", 0.0815, 0.7452, 0.1651], ["Se", "4a", 0.0818, 0.3541, 0.875], ["Se", "4a", 0.098, 0.923, 0.5136], ["Se", "4a", 0.2442, 0.8631, 0.8479]], "relaxed_in": "r²SCAN+rVV10", "starting_structure": "a calculated one from the Materials Project"}, "ground_state": {"method": "r²SCAN+rVV10", "program": "our DFT code", "energy_above_hull_meV_per_atom": 8, "magnetic_order": "none"}, "notes_on_the_results": {"notes": ["The remaining notes are on the crystal's structure and ground state.", "The crystal lies 8 meV per atom above another structure of this formula, one from Alexandria in space group C2/m.", "At its size, the gap in r²SCAN+rVV10 is typically 20 to 40% too narrow, by our tests, and can be under half the real one."]}, "run_times": {"this_property": ["Our DFT code, r²SCAN+rVV10 single point with Bader charges (28 atoms, 60 k-points): 32 s on 16 vCPUs (AMD EPYC)."]}}